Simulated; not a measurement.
{"formula": "KF5", "space_group": "P-1", "property": "effective masses", "method": {"name": "r²SCAN without spin–orbit coupling or phonons, as the bare bands' conductivity masses, averaged over each edge's carriers at 300 K", "program": "The DFT code and BoltzTraP2 26.3.1", "known_error": "We have no test on bands as narrow as its electrons', whose masses depend strongly on the functional, and whose real carriers often hop as small polarons, while in our tests the holes' masses of nine semiconductors were 13% off HSE06's."}, "notes": ["A carrier's mass is the harmonic mean over directions.", "The distance to the next band is the least at one k-point, among the states within 0.1 eV of the edge.", "Values are capped at 50 mₑ. A heavier mass is only rough, and the interpolation's noise can make it far too light.", "Coordinates of k are in the reciprocal axes of the conventional cell.", "The remaining notes are on the crystal's structure and ground state.", "DFT overbinds the F₃⁻ ion. In our test of the free ion, F⁻ and F₂ bind by 1.03 eV in CCSD(T), but by 1.76 in r²SCAN and 1.24 in HSE06. So a crystal that holds it can seem more stable than it is, by about that difference for each ion. In our tests on three salts of Br₃⁻ and I₃⁻, which are measured from the solid halogens, r²SCAN and HSE06 differed by under 0.1 eV, against 0.6 to 0.7 for those of F₃⁻.", "The gap of a halide in r²SCAN is typically 25 to 35% too narrow, by our tests."], "structure": {"cell": {"a": 5.546, "b": 5.828, "c": 6.36, "alpha": 91.47, "beta": 97.33, "gamma": 112.06}, "sites": [["K", "2i", 0.207, 0.3014, 0.2379], ["F", "2i", 0.0297, 0.2631, 0.7996], ["F", "2i", 0.2182, 0.8423, 0.0702], ["F", "2i", 0.2852, 0.7399, 0.6183], ["F", "2i", 0.2871, 0.9915, 0.6182], ["F", "2i", 0.3057, 0.3739, 0.6547]], "relaxed_in": "r²SCAN", "starting_structure": "a calculated one from the Materials Project"}, "values": {"electron_mass_mₑ": 3.9, "electron_masses_by_direction_mₑ": {"at 22° from [11−1]": 1.4, "at 9° from b": 20, "at 17° from [101]": "over 50"}, "electron_density_of_states_mass_mₑ": 14, "effective_density_of_conduction_states_at_300_K_per_cm3": 1.3e+21, "conduction_bottom_at": "zone-boundary point k = (−0.5, 0.5, 0.5)", "distance_to_the_next_conduction_band_eV": 0.08, "hole_mass_mₑ": 2.2, "hole_masses_by_direction_mₑ": {"along b": 0.73, "at 24° from the normal to the bc plane": "over 50", "at 16° from the normal to the ab plane": "over 50"}, "hole_density_of_states_mass_mₑ": 12, "effective_density_of_valence_states_at_300_K_per_cm3": 1.1e+21, "valence_top_at": "zone-boundary point k = (0, 0.5, −0.5)", "distance_to_the_next_valence_band_eV": 0.0}, "ground_state": {"method": "r²SCAN", "program": "dft", "energy_above_hull_meV_per_atom": 32, "magnetic_order": "none"}, "notes_on_the_results": {"notes": ["The conduction band comes within 0.02 eV of its bottom at the zone-boundary point k = (0, 0.5, −0.5) too.", "Electrons, whose edge lies at the zone-boundary point k = (−0.5, 0.5, 0.5): 1.41 mₑ at 22° from [11−1], 19.7 at 9° from b and 270 at 17° from [101], with a harmonic mean of 3.93. Their band comes within 0.02 eV of that edge at the zone-boundary point k = (0, 0.5, −0.5), where the gap counts as direct. Their density-of-states mass, with all bands and valleys, is 13.7 mₑ. At the edge's own wavevector, the next band lies 0.27 eV higher. Among the states within 0.1 eV of the edge, that vertical distance falls to about 0.08 eV.", "Holes, whose edge lies at the zone-boundary point k = (0, 0.5, −0.5): 0.73 mₑ along b, 68 at 24° from the normal to the bc plane and 470 at 16° from the normal to the ab plane, with a harmonic mean of 2.17. Their density-of-states mass, with all bands and valleys, is 12.4 mₑ. At the edge's own wavevector, the next band lies 0.03 eV lower. Among the states within 0.1 eV of the edge, that vertical distance falls to zero.", "The interpolation failed our checks on a uniform k-mesh of 280 points, so these masses are from one of 864, with any finer points near the band edges.", "The remaining notes are on the crystal's structure and ground state.", "The crystal's relaxation began in space group I4_1/a with 12 atoms in the primitive cell, and didn't keep that symmetry."]}, "run_times": {"this_property": ["r²SCAN single point with band energies, 11 runs (12 atoms, 48 k-points): from 9 s (bands at 1 k-point) to 88 s (bands at 299 k-points) on 4 vCPUs (Intel Xeon), summing to 9.1 min.", "BoltzTraP2, band interpolation and Boltzmann transport (12 atoms, 9 bands, 667 irreducible k-points): 18 s on 4 vCPUs (AMD EPYC).", "BoltzTraP2, band interpolation and Boltzmann transport (12 atoms, 9 bands, 1,967 irreducible k-points): 82 s on 32 vCPUs (AMD EPYC).", "Together these used 81 vCPU-minutes."]}}